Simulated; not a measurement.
{"formula": "Ti3PtC", "space_group": "Imma", "property": "relaxed structure and formation energy", "method": {"name": "r²SCAN", "program": "dft", "known_error": "On alloys and other crystals with few anions or none in our tests, it missed measured formation enthalpies by 0.05 eV per atom and volumes by 1.5% on average. Its competing phases and elements may have used any of our builds. Put on one zero, their energies agreed within 0.13 meV per atom in nine of ten, but about one magnetic run in fifty ended in another state."}, "notes": ["A learned potential took the relaxation's first steps, and DFT finished it. No distortion of lower symmetry was looked for, except any that an order of spins or orbitals brings, so the crystal may be unstable against one.", "The values with spin–orbit coupling rest on a further run, with no atom moved. All the others leave it out.", "The hull is built from a list of measured and predicted phases of these elements, in the same method. Most of those were relaxed by a learned potential and then loosely by DFT, which in a few left the potential's cell as it was.", "In our tests the cohesive energies of 22 transition metals missed by 0.4 eV per atom on average, and a compound carries its elements' errors in proportion.", "The states at the Fermi level are averaged over about 0.1 eV.", "A label such as Ti1 counts that element's sites, in the structure's order.", "The formation energy is relative to ω-Ti (lower in r²SCAN than its usual form), fcc Pt and graphite."], "structure": {"cell": {"a": 5.877, "b": 8.231, "c": 5.862}, "sites": [["Ti", "4e", 0, 0.25, 0.0803], ["Ti", "8g", 0.25, 0.544, 0.25], ["Pt", "4e", 0, 0.25, 0.5086], ["C", "4a", 0, 0, 0]], "relaxed_in": "r²SCAN", "before_relaxation": {"source": "a calculated one from the Open Quantum Materials Database", "space_group": "Imma", "cell": {"a": 5.898, "b": 8.246, "c": 5.872}, "sites": [["Ti", "4e", 0, 0.25, 0.0795], ["Ti", "8g", 0.25, 0.5435, 0.25], ["Pt", "4e", 0, 0.25, 0.5084], ["C", "4a", 0, 0, 0]]}}, "values": {"formation_energy_eV_per_atom": -0.939, "energy_above_hull_meV_per_atom": 0, "cohesive_energy_eV_per_atom": 6.41, "band_gap_eV": 0.0, "states_at_fermi_level_per_eV_per_atom": 0.33, "unenhanced_sommerfeld_coefficient_mJ_per_K2_per_mol_of_atoms": 0.78, "density_g_per_cm3": 8.21, "volume_Å3_per_atom": 14.18, "magnetic_order": "none", "formation_energy_with_spin_orbit_eV_per_atom": -0.941, "band_gap_with_spin_orbit_eV": 0.0, "states_at_fermi_level_with_spin_orbit_per_eV_per_atom": 0.34, "dimensions_of_bonding": 3, "is_polar": false, "nearest_neighbours_Å": {"Ti–C": 2.11, "Ti–Pt": 2.51}, "neighbours": {"Ti1": "2 C at 2.11 Å (154° apart), 3 Pt (1 at 2.51 and 2 at 2.98 Å) and 8 Ti (4 at 2.96 and 4 at 3.00 Å)", "Ti2": "2 C at 2.11 Å (160° apart), 4 Pt (2 at 2.65 and 2 at 3.21 Å) and 9 Ti (8 at 2.94 to 3.02 and 1 at 3.39 Å)", "Pt": "11 Ti (5 at 2.51 to 2.65 and 6 at 2.98 to 3.21 Å)", "C": "6 Ti at 2.11 Å [CTi₆ octahedron]"}, "lowest_mixture_of_other_formulas": [{"formula": "Ti5Pt3", "space_group": "P-4m2", "share_of_atoms": 0.48, "formation_energy_eV_per_atom": -0.866, "structure_is_by_analogy": true}, {"formula": "Ti6C5", "space_group": "C2/m", "share_of_atoms": 0.44, "formation_energy_eV_per_atom": -0.984, "structure_is_from": "Alexandria"}, {"formula": "Ti3Pt", "space_group": "Pm-3n", "share_of_atoms": 0.08, "formation_energy_eV_per_atom": -0.694, "structure_is_from": "the Materials Project"}], "energy_above_that_mixture_meV_per_atom": -35}, "notes_on_the_results": {"notes": ["Another structure of this formula, one from Alexandria in space group R-3c, lies 2 meV per atom above the crystal, which counts as a tie, and has nearly the same volume.", "No lower state came from starting with parallel spins."]}, "run_times": {"relaxation_and_ground_state": ["The learned potential PET-MAD, first guess at the structure, which DFT may not use (10 atoms): 13 s on 4 vCPUs (Intel Xeon).", "r²SCAN single point, 5 runs (10 atoms): from 18 s (6×6×6 k-mesh, light settings) to 31 s (6×6×6 k-mesh, spin-polarised, light settings) on 4 vCPUs (Intel Xeon), summing to 1.9 min.", "r²SCAN relaxation (10 atoms, 300 k-points, 6 steps): 7 s on 16 vCPUs (AMD EPYC).", "r²SCAN single point with band energies (10 atoms, 300 k-points, bands at 244 k-points): 21 s on 16 vCPUs (Intel Xeon).", "r²SCAN single point with density of states (10 atoms, 5×5×5 k-mesh, 10×10×10 k-mesh for the density of states): 6 s on 16 vCPUs (AMD EPYC).", "r²SCAN+SOC single point with density of states (10 atoms, 5×5×5 k-mesh, 10×10×10 k-mesh for the density of states): 42 s on 16 vCPUs (Intel Xeon).", "Together these used 29 vCPU-minutes."]}}